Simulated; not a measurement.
{"formula": "CaCoGa2", "space_group": "R-3m", "property": "orbital make-up of the electronic states", "method": {"name": "r²SCAN, with Löwdin's projections of the states", "program": "our DFT code", "known_error": "In our tests on 61 crystals, our DFT code and VASP agreed within 0.05 eV on a centre and 1 point on a share nine times in ten, but another choice of orbitals often changes a share by 10 to 60% of itself, and typically moves a centre by 0.1 eV, or by 0.3 for an early metal's d and 0.7 for a metal's p."}, "notes": ["Our DFT code projects the states on free atoms' orbitals, made orthogonal by Löwdin's method, and our own script averages over energy, so counts and shares are approximate.", "A shell's centre is the mean energy of the middle 80% of its filled states, over all its element's atoms, and its marks are the means around their 10% and 90% points. Its count includes its share of the bonds, so a formally empty shell has one too.", "Energies are from the Fermi level, and states are counted down to −12 eV, or −17 for Ga 4s and Ga 4p. A shell may have gaps between its marks, so its centre is a mean and needn't be a level. Weight in a distant band can pull a mark far out, and the centre too.", "Densities of states are of both spins, and are converged to about 5%, except beside narrow peaks and in dips. Those at the Fermi level are averaged over about 0.1 eV, so beside a steep edge they take in its tail.", "The rest of the states lies in shells that aren't named, such as most elements' outer s, or in no orbital, as between the atoms. Most metals' empty p shells aren't projected on, so their neighbours' counts and shares take in part of that weight.", "The empty d shell of Ca is projected on for the shares, and not for the counts.", "The d shell of Ca is wide enough to take in part of the neighbours' states, so its weight at the Fermi level can be too high.", "The remaining notes are on the crystal's structure and ground state.", "r²SCAN puts the magnetic metals Cr, Fe and Co too low in energy beside many of their compounds, so one that has been made can seem unstable, most of all where that element is among its competing phases.", "A non-collinear magnetic order, of which none was calculated, may be lower."], "caution": "The crystal's structure or ground state is in some doubt; see the notes after the results.", "values": {"filled_shells": {"Co 3d": {"electrons_per_atom": 8.0, "centre_eV": -1.55, "lower_mark_eV": -3.1, "upper_mark_eV": -0.6}, "Ga 4s": {"electrons_per_atom": 1.2, "centre_eV": -6.68, "lower_mark_eV": -9.6, "upper_mark_eV": -2.4}, "Ga 4p": {"electrons_per_atom": 2.6, "centre_eV": -2.98, "lower_mark_eV": -7.3, "upper_mark_eV": -0.7}}, "states_at_the_fermi_level_per_eV_per_atom": 0.36, "mean_states_per_eV_per_atom_in_ranges_from_the_fermi_level": {"−1.5 to 0 eV": 1.0, "−0.3 to 0 eV": 0.38, "0 to 0.3 eV": 0.5, "0 to 1.5 eV": 0.55}, "shares_at_the_fermi_level_percent": {"Co 3d": 42, "Ga 4p": 33, "Ca 3d": 17, "Ga 4s": 3, "the rest": 6}, "states_at_the_fermi_level_per_eV_per_atom_of_its_element": {"Ca 3d": 0.24, "Co 3d": 0.6, "Ga 4s": 0.02, "Ga 4p": 0.23}}, "structure": {"cell": {"a": 4.08, "c": 15.737}, "sites": [["Ca", "3a", 0, 0, 0], ["Co", "3b", 0, 0, 0.5], ["Ga", "6c", 0, 0, 0.2031]], "relaxed_in": "r²SCAN", "starting_structure": "a calculated one from the Alexandria database"}, "ground_state": {"method": "r²SCAN", "program": "our DFT code", "energy_above_hull_meV_per_atom": 145, "magnetic_order": "antiferromagnetic"}, "notes_on_the_results": {"notes": ["Within 1.5 eV of the Fermi level the density of states, per eV and atom and averaged over about 0.1 eV, is highest (1.50) at −1.25 eV. It stays above half of that from −2.08 to −0.53 eV, which reaches beyond those 1.5 eV. Within 1.5 eV of the Fermi level it is lowest (0.33) at +1.40 eV.", "The remaining notes are on the crystal's structure and ground state.", "Another structure of this formula, one built by analogy with a form of CaNiGa₂, in space group Cmcm, lies 18 meV per atom below the crystal.", "Only some starts reach its moments, and DFT often gives such a metal moments that the real one lacks, so this one's may not be real."]}, "run_times": {"this_property": ["Our DFT code, r²SCAN single point with density of states, 2 runs (8 atoms, 378 k-points, 2,080-point k-mesh for the density of states, spin-polarised): 2.1 to 2.2 min each on 16 vCPUs (Intel Xeon).", "Of these, the runs added for the analysis of the shells (methods run: r²SCAN) used 34 vCPU-minutes.", "Of these, the runs added for the analysis of the Fermi level (methods run: r²SCAN) used 35 vCPU-minutes.", "A calculation may also rest on runs that weren't added for it."]}}